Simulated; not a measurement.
{"defect": "a dangling bond on Si, backed by three O", "passivant": "H", "place": "4.8 Å into the amorphous SiO₂ from interface 2, Si(111) under SiO₂", "stack": "SiO₂ on Si(111)", "series": ["one dangling bond's passivants (at H151, a dangling bond on Si, backed by three O) in a stack of SiO₂ on Si(111), by the passivant", "H on the dangling bonds in a stack of SiO₂ on Si(111)"], "model": "The clean cell has 273 atoms and is 11.5 × 13.3 Å in the plane. It repeats 18 Å of Si and 12 Å of amorphous SiO₂, with no vacuum. In the plane the Si has r²SCAN's lattice constant (a = 5.444 Å). The film is one small, fully bonded network of about 2.3 g/cm³, which stands in for the glass. The channel's atoms with one, two and three bonds to O number 10, 1 and 0 at interface 1, and 10, 0 and 0 at interface 2. The cell is one of 48 networks that were annealed by switching bonds under a model of springs, with six H atoms on chosen sorts of site. The learned potential PET-MAD relaxed the lowest, and r²SCAN chose among eight for a low energy, a clean gap, a small field in the channel and a usual density. The cell was aged until 47 anneals and pushes with PET-MAD proposed nothing that r²SCAN put 0.01 eV lower. r²SCAN then relaxed its atoms and its period. A real interface has many local structures, and this is only one.", "method": "Plane-wave PAW DFT in our DFT code, with waves that fade out about a cutoff of 510 eV and end at 561, the one k-point (¼, ¼, ¼) and 0.01 eV of Gaussian smearing. The meta-GGA r²SCAN and the screened hybrid HSE06 each relaxed all the atoms, at a fixed lattice. The learned potential PET-MAD, which knows no charge, relaxed 22 starts of the bare defect and 13 with the passivant, and proposed their forms. Rough neutral single points, and then the relaxed states' orbitals, suggested which charges could be stable with the Fermi level between about -1.6 and 2.7 eV on HSE06's scale below. No charge past ±4 was tried, nor past ±2 in a cell that differs from the clean one only by an O atom or an added H. r²SCAN relaxed the likeliest forms, and any that were built by rule, with the charge +1, 0 or −1 when bare and 0 with the passivant. In each charge that the passivated one held, it also relaxed any new form among the lowest two that another learned potential found from those forms and 32 or more distortions. HSE06 relaxed the lowest of them, and further starts. Each charge's lowest state was then solved again with a free spin and a search for lower electronic states. A charge counts only if it stays at the defect, and its periodic images are removed by this study's own solution of Komsa and Pasquarello's model for layered dielectrics. The single points are only of the charges that HSE06 holds. So small a cell can't show a shallow level. A layer's band edges are calculated apart, in the same functional on a k-mesh, and lined up by the potential at its inner atoms. They are the bulk material's, and lack a thin layer's confinement, though a monolayer's are those of the lone sheet. A crystal's have r²SCAN's shift from spin–orbit coupling, which nothing else has, and a glass's lie in the tails of its bands. No energy has vibrations or temperature.", "known_errors": "Against 10 measured activation energies of H₂'s reaction with dangling bonds and of the H's loss, with zero-point terms, HSE06 was 0.35 eV off on average (16% of their size). That missed our marks, but beat predicting no change between like cases. The others' mean misses were: HISS 0.36 eV (17%), r²SCAN 0.39 eV (18%). At the Si and Ge of a channel, its barriers counted from H₂ in the gas were on average 0.33 eV too low (21%), and its energies to free an H atom 0.48 eV too high (18%). Some of the measured barriers count from H₂ dissolved in the oxide, which could move that first error by 0.1 eV (6%) either way. Those are all in Si, SiGe, SiC or SiO₂, and no other material's, passivant's or step's energy was checked. r²SCAN's anharmonic X–H stretches were on average 2.6% from 12 measured ones, some of them on free surfaces. That failed our check, as it did no better between like cases than predicting no change. Against 10 measured levels of dangling bonds at Si and SiC under SiO₂, HSE06 was 0.58 eV off on average (28% of the gap). That failed our check, as it did no better between like cases than predicting no change. On Si its +1/0 levels were on average 0.31 eV too low (28%), and its 0/−1 levels 0.13 eV too high (12%). On SiC those of a C adatom over a second-layer C, which may not be the measured centre, were 2.01 eV too high (62%). Against 46 measured levels of main-group defects in bulk crystals, placed in the middle of such stacks' channels, HSE06 gave a value for 43, and was 0.13 eV off on average (7% of the gap). That missed our marks, but beat predicting no change between like cases. Against 24 measured levels of transition metals placed likewise, HSE06 was 0.18 eV off on average (13% of the gap). That passed our check. Against 9 measured levels in insulators, which are less surely assigned, HSE06 gave a value for 7, and was 0.54 eV off on average (8% of the insulator's calculated gap), mostly too low. That missed our marks, but beat predicting no change between like cases. Against 36 measured valence offsets at insulators, HSE06 was 0.73 eV off on average (36% of their size), mostly too low. That missed our marks, but beat predicting no change between like cases. HSE06's isotropic hyperfine couplings were a median of 22% from 9 measured ones. That missed our marks, but beat predicting no change between like cases. This stack's HSE06 barrier for holes from Si into amorphous SiO₂, as a mean over its interfaces, is 0.90 eV (20%) under the median of 4 laboratories' measurements. This stack's HSE06 barrier for electrons from the valence edge of Si into amorphous SiO₂, as a mean over its interfaces, is 0.34 eV (8%) under the median of 2 laboratories' measurements. A 4×4 k-mesh moved r²SCAN's formation energies of seven defects by up to 0.03 eV (about 1%) in a stack on Si that is 12 Å wide, and a Si vacancy's by 0.18 eV (about 5%) in one of 11 Å. The search for forms had one round unless the method says two, and it can miss a lower one, above all in a glass. After one round, a harder search put some charge over 0.1 eV lower in r²SCAN in 18 of 70 random defects, by 0.55 eV on average (19% of those formation energies) and up to 1.3. After two, a third round did so in 8 of 50 others, by 0.47 eV on average (23% of those formation energies) and up to 1.0. A state with fewer than two unpaired electrons had our DFT code's light search for lower electronic states, and its standard one lowered none of 180 such states. In 139 defects, VASP's r²SCAN levels on the same structures differed by 0.02 eV on average (0.8% of the first layer's HSE06 gap). In 73 cases drawn at random, a wider search from another seed found a passivated form over 0.1 eV lower in r²SCAN for 21, by up to 3.44 eV (74% of its binding energy). In 69 cases, VASP's r²SCAN binding energy on the same structures differed by 0.03 eV on average (0.5%).", "notes": ["The passivated site is the clean stack's own, which was built round this H.", "In each charge the search preferred forms in which the passivant stays as a cap on that atom. One with other bonds can be lower.", "The lone interstitial: In HSE06's charge +1 it brings the new bond O267–H274. In HSE06's charge −1 it brings the new bond Si157–H274.", "Bare: The defect may have further levels in its own layer's wider gap, since a charge whose orbital lies in the bands of Si can't be kept on it here.", "Bare: At a level outside the gap of Si, one of the two charges would in time give its carrier to those bands. It stays at the defect here, since this thin cell's gap is wider or its own atoms hold it.", "With the passivant: No other charge was run, as no form had an orbital at the defect that could take one in that range. This cell can't show a shallow level.", "With the passivant: The defect may have further levels in its own layer's wider gap, since a charge whose orbital lies in the bands of Si can't be kept on it here."], "conventions": "Edges, levels and orbitals count from each functional's own valence edge of Si, where that layer comes nearest to the bare defect, though a lone interstitial inside that layer counts from the edge at its own place. A built-in field makes that edge vary with depth, which moves any energy that changes the charge. A binding energy is what it takes to remove the passivant, and a reaction energy is negative where passivation gives energy off. An energy at an edge or at mid-gap has the Fermi level there in Si, and each defect in its lowest held charge. Atoms keep their numbers in the clean stack, added ones follow those, and z runs across the layers. Each near atom is at its periodic image nearest the defect, so a bond may cross the cell's edge. An IAO charge is an atom's charge in our DFT code's intrinsic atomic orbitals.", "band_edges_eV": {"HSE06": {"Si": {"valence": 0.0, "conduction": 1.13}, "amorphous SiO₂": {"valence": -3.59, "conduction": 3.88}}, "HISS": {"Si": {"valence": 0.0, "conduction": 1.41}, "amorphous SiO₂": {"valence": -4.09, "conduction": 4.45}}, "TASK": {"Si": {"valence": 0.0, "conduction": 1.0}, "amorphous SiO₂": {"valence": -3.35, "conduction": 5.15}}, "r²SCAN": {"Si": {"valence": 0.0, "conduction": 0.76}, "amorphous SiO₂": {"valence": -3.01, "conduction": 3.36}}, "G₀W₀ from HSE06, in the bulk crystal, on HSE06's scale, with no like correction to the defect's levels": {"known_error": "G₀W₀'s edges aren't shown to be better than the hybrids'. It has no vertex terms or vibrations, its gap of Si is 1.41 eV, or 26% over the 1.12 measured at room temperature, and a start from r²SCAN made seven crystals' gaps 6 to 15% narrower.", "Si": {"valence": -0.55, "conduction": 0.86}}}, "binding_energy_eV": {"against a free H atom": {"with both in charge 0": {"HSE06": 4.27, "HISS": 4.34, "r²SCAN": 4.29}, "at the valence edge": {"HSE06": 4.26, "HISS": 4.18, "r²SCAN": 4.29}, "at mid-gap": {"HSE06": 4.27, "HISS": 4.34, "r²SCAN": 4.29}, "at the conduction edge": {"HSE06": 4.27, "HISS": 4.34, "r²SCAN": 4.29}}, "against interstitial H, as found at one place 5.3 Å into the amorphous SiO₂": {"at the valence edge, where HSE06 gives that the charge +1": {"HSE06": 2.88, "r²SCAN": 3.17}, "at mid-gap, where HSE06 gives that the charge +1": {"HSE06": 3.46, "r²SCAN": 3.55}, "at the conduction edge, where HSE06 gives that the charge −1": {"HSE06": 4.0, "r²SCAN": 3.9}}}, "reaction_energy_at_mid-gap_eV": {"exchanging atoms with H₂ molecules": {"HSE06": -2.0, "HISS": -2.08, "r²SCAN": -1.95}}, "effect on the gap of Si": {"bare, it has a deep level in the gap; with the passivant, it is neutral across the gap": ["HSE06", "HISS"], "bare, it is neutral across the gap; with the passivant, it is neutral across the gap": ["r²SCAN"]}, "lowest_held_charges_as_the_Fermi_level_rises_through_that_gap": {"bare": {"HSE06": ["+1", "0"], "HISS": ["+1", "0"], "TASK": ["0"], "r²SCAN": ["0"]}, "passivated": {"HSE06": ["0"], "HISS": ["0"], "r²SCAN": ["0"]}}, "charge_transition_levels_eV": {"bare": {"+1/0": {"HSE06": 0.01, "HISS": 0.15, "TASK": -0.33, "r²SCAN": -0.34}, "0/−1": {"HSE06": 1.96, "HISS": 2.35, "TASK": 2.0}}, "passivated": "No deep level was found."}, "agreement_of_the_functionals": {"spread_of_the_binding_energy_at_mid-gap": "0.07 eV, or 2% of HSE06's binding energy", "all_give_the_reaction_with_the_elements_one_sign": true, "all_give_one_effect_on_the_gap": false}, "bare_at_mid-gap_in_HSE06": [{"charge": "0", "net_spin_moment_mu_B": 1, "atoms": [{"atom": "Si150", "bonds_angstrom": {"O254": 1.61, "O210": 1.625, "O242": 1.639}, "bond_angles_degrees": [104.2, 109.5, 111.2], "iao_charge": 1.4, "iao_charge_in_the_clean_stack": 1.57}], "largest_move_of_a_host_atom_angstrom": {"within 5 Å": 0.02, "beyond": 0.02}, "hirshfeld_spins": {"Si150": 0.69}, "hyperfine_couplings_MHz": [{"atom": "Si150", "isotope": "Si-29", "isotropic": -1231.7, "principal_values": [-1351.6, -1171.8, -1171.5]}, {"atom": "O254", "isotope": "O-17", "isotropic": -100.5, "principal_values": [-117.0, -92.9, -91.7]}, {"atom": "O210", "isotope": "O-17", "isotropic": -94.9, "principal_values": [-108.9, -88.5, -87.4]}, {"atom": "O242", "isotope": "O-17", "isotropic": -49.3, "principal_values": [-71.9, -38.3, -37.7]}], "localised_orbitals": [{"eV": -0.82, "spin": "up", "filling": 1.0, "share_on_the_near_atoms": 0.74, "largest_shares": {"Si150": 0.48}}], "included_correction_for_periodic_images_eV": 0.0}], "passivated_in_HSE06": [{"charge": "0", "net_spin_moment_mu_B": 0, "atoms": [{"atom": "Si150", "bonds_angstrom": {"H151": 1.46, "O254": 1.604, "O210": 1.619, "O242": 1.631}, "bond_angles_degrees": [104.8, 108.6, 109.3, 110.0, 111.5, 112.6], "iao_charge": 1.57, "iao_charge_in_the_clean_stack": 1.57}, {"atom": "H151", "bonds_angstrom": {"Si150": 1.46}, "iao_charge": -0.17, "iao_charge_in_the_clean_stack": -0.17}], "distances_across_the_defect_angstrom": {"Si150–H151": 1.46}, "largest_move_of_a_host_atom_angstrom": {"within 5 Å": 0.0, "beyond": 0.0}, "included_correction_for_periodic_images_eV": 0.0, "near_atoms_angstrom": {"H151": [-0.63, 0.02, -0.37], "Si150": [0.63, -0.02, 0.37], "O254": [0.49, 0.89, 1.69], "O210": [1.81, 0.52, -0.59], "O242": [1.07, -1.53, 0.78], "O206": [-1.55, -1.78, 1.65], "O253": [1.07, -2.24, -1.72], "Si176": [1.78, -2.5, -0.3], "O230": [-0.46, 2.03, -2.62], "Si180": [-2.95, -1.1, 1.19], "O222": [-2.98, 0.46, 1.58], "O231": [-3.16, -1.33, -0.4], "O203": [0.92, -0.18, -3.33], "Si168": [1.04, 1.92, 2.79], "Si172": [3.33, 0.96, -0.86], "Si187": [0.95, -1.79, -3.25], "Si161": [0.16, 1.15, -3.83], "O270": [3.36, -2.2, -0.31], "O272": [2.64, 2.04, 2.67]}}], "hydrogen's_vibrations_in_r²SCAN": {"charge": "0", "stretches_with_only_that_bond's_atoms_moving_per_cm": [{"bond": "Si150–H151", "length_angstrom": 1.46, "with_H": {"harmonic": 2342, "anharmonic_fundamental": 2278}, "with_D": {"harmonic": 1685, "anharmonic_fundamental": 1651}}], "harmonic_modes_of_its_H_with_all_other_atoms_held_per_cm": [833, 878, 2304], "their_zero_point_energy_eV": {"H": 0.249, "D": 0.176}}, "run_times": ["r²SCAN relaxation in our DFT code, 41 runs (272 to 274 atoms): 68 to 684 s each on 16 vCPUs (AMD EPYC, Intel Xeon).", "search of the defect's forms with the learned potential PET-MAD, 4 runs (272 to 274 atoms): 306 to 462 s each on 16 vCPUs (AMD EPYC, Intel Xeon).", "r²SCAN single point with a search for lower states in our DFT code, 8 runs (272 to 274 atoms): 134 to 283 s each on 16 vCPUs (AMD EPYC, Intel Xeon).", "r²SCAN rough single points on the proposed forms in our DFT code, 12 runs (272 to 274 atoms): 31 to 278 s each on 16 vCPUs (AMD EPYC, Intel Xeon, Intel Xeon 6975P-C).", "HSE06 relaxation in our DFT code, 6 runs (273 to 274 atoms): 340 to 728 s each on 16 vCPUs (AMD EPYC, Intel Xeon).", "HSE06 single point with a search for lower states in our DFT code, 4 runs (272 to 273 atoms): 35 to 104 s each on one H200.", "HSE06 relaxation in our DFT code, 4 runs (272 atoms): 20 to 33 s each on one H200.", "HISS single point with a search for lower states in our DFT code, 4 runs (272 to 273 atoms): 54 to 85 s each on one H200.", "TASK single point with a search for lower states in our DFT code, 4 runs (272 to 273 atoms): 125 to 1,519 s each on 16 vCPUs (AMD EPYC, Intel Xeon).", "relaxations with a learned potential, and not DFT, 7 runs (273 to 274 atoms): 6 to 13 s each on one shared H100.", "HSE06 single point with a search for lower states in our DFT code (273 atoms): 771 s on 32 vCPUs (AMD EPYC).", "HISS single point with a search for lower states in our DFT code (273 atoms): 51 s on one H100.", "r²SCAN displacements of hydrogen in our DFT code (273 atoms): 613 s on 16 vCPUs (Intel Xeon 6975P-C).", "HSE06 single point with a search for lower states in our DFT code, 3 runs (274 atoms): 36 to 41 s each on one H100."]}